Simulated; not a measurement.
{"formula": "Rb2BaPu3O12", "space_group": "R-3m", "property": "refractive index and optical absorption", "method": {"name": "r²SCAN by independent particles, moved to HSE06's gap, without excitons, local fields, phonons or spin–orbit coupling", "program": "dft", "known_error": "We have no test on magnets, and in our tests on 54 other crystals with direct gaps over 1.2 eV, it missed the refractive index measured below the gap by 3% on average."}, "notes": ["Spin–orbit coupling, which is left out, splits a partly filled f shell, and may change the gap and this spectrum markedly.", "The onsets share the error of HSE06's gap. We have no test on such magnets, and in our tests on four magnetic dioxides of actinides HSE06 missed the measured gap by 0.3 eV on average.", "The remaining notes are on the crystal's structure and ground state.", "A partly filled 5f shell has several states in r²SCAN, and a calculation can end in one that is up to 0.1 eV per atom above the lowest, with another gap and another ranking of the magnetic orders.", "r²SCAN puts the filled 5f levels of plutonium too high and the empty ones too low, so the real gap may be much wider than r²SCAN's, as it was by 1.5 to 2 eV in our tests of three dioxides.", "With spin–orbit coupling a gap in r²SCAN is usually too narrow, so it needn't be nearer the real one than the gap without.", "r²SCAN can choose the wrong magnetic order, or give one to a crystal that really has none."], "caution": "Some of these results are doubtful; see the notes after them.", "values": {"refractive_index_at_long_wavelengths": 2.07, "electronic_permittivity": 4.28, "refractive_index_at_589_nm": 2.19, "refractive_index_at_589_nm_by_polarisation": {"across c": 2.24, "along c": 2.09}, "birefringence_at_long_wavelengths": 0.079, "birefringence_at_589_nm": 0.187, "abbe_number": 8.3, "onset_of_direct_absorption_at_1_per_μm_eV": 2.83, "onset_above_band_gap_eV": 0.02, "onset_of_direct_absorption_at_10_per_μm_eV": 2.84, "direct_absorption_at_589_nm_per_μm": 0, "efficiency_of_an_ideal_solar_cell_0.5_μm_thick_by_direct_absorption_percent": 6.4}, "structure": {"cell": {"a": 8.005, "c": 17.246}, "sites": [["Rb", "6c", 0, 0, 0.3933], ["Ba", "3a", 0, 0, 0], ["Pu", "9d", 0.5, 0, 0.5], ["O", "18h", 0.1252, 0.8748, 0.1401], ["O", "18h", 0.1391, 0.8609, 0.7305]], "relaxed_in": "r²SCAN", "starting_structure": "a calculated one from the Alexandria database"}, "ground_state": {"method": "r²SCAN", "program": "dft", "energy_above_hull_meV_per_atom": 33, "magnetic_order": "antiferromagnetic", "kind_of_order_is_decided_in_this_method": false}, "notes_on_the_results": {"notes": ["Every transition is moved up by 1.67 eV, which makes the least direct gap 2.83 eV, as in HSE06. The band gap in HSE06 is 2.80 eV, and without phonons nothing is absorbed between the two.", "The transition across r²SCAN's least direct gap is weak: its Kane energy 2|p|²/m is 0.09 eV, as a mean over polarisations (0.14 across c and 0.00 along c). No transition at that point up to 3.0 eV higher has a mean Kane energy of 1 eV. But absorption is strong just above that gap, so the transition across the least direct gap doesn't describe the edge.", "Some polarisation reaches 1 per μm at 2.83 eV, and at 3.57 eV all of them do, a spread of 0.75 eV. By axis, it is first reached at 2.83 eV across c and 3.57 eV along c. In between, the strongest absorption falls back to 1.7 per μm, at 3.23 eV.", "Up to 10 eV, the mean ε₂, smoothed by 0.1 eV, has peaks of 4.4 at 4.0 eV and 3.2 at 7.4 eV.", "Sunlight (AM1.5G) offers 3.1 mA/cm² above the band gap of 2.80 eV, of which a film 500 nm thick on a mirror, with no reflection at its front, absorbs 2.8. With only the radiative loss of a perfect absorber with that gap, a film's efficiency would be 6.4%. That is as uncertain as the absorption near the edge.", "The shift exceeds the gap that it corrects, so the strength of the absorption near the edge is uncertain. Where that absorption is strong, the index is uncertain too, even at long wavelengths. In a magnet one shift for all transitions is crude, and those within an ion's own shell, which colour many such crystals, are missing. Its magnetic order, with its orbitals, has less symmetry than the given structure, and so adds to any difference between polarisations. Domains, or warmth, would average that part out. With Pu, spin–orbit coupling could lower the edge by anything from almost nothing to about 1.2 eV, and no value from this spectrum is corrected for that. If p, d or f levels of Pu form a band edge, spin–orbit coupling mixes them, which can brighten a weak or forbidden transition, though not one that parity forbids, and can shrink the spread between polarisations. r²SCAN misplaces the f levels of Pu, so the transitions from or to them are unreliable.", "The order of its spins splits polarisations that the given structure makes alike, so the spread of the onsets is unsure, and the birefringence may owe something to that order.", "The remaining notes are on the crystal's structure and ground state.", "The ground state's moments on plutonium are the spins alone, without the orbital moments that spin–orbit coupling brings. The real moments on plutonium, and their order, may be quite different, or they may vanish.", "In its magnetic order, a distortion strains the crystal by up to 1.9% and shifts atoms by up to 0.10 Å, which is averaged out in the structure that is given.", "The ground state's band edges weren't searched for again with spin–orbit coupling, so its gap with that may be too wide."]}, "run_times": {"this_property": ["HSE06 single point with band energies, 2 runs (36 atoms, 12 k-points, bands at 6 k-points, spin-polarised): 7.3 to 16 min each on 32 vCPUs.", "PBEsol+U single point, 2 runs (36 atoms, 4 k-points, spin-polarised): 46 to 50 s each on 4 vCPUs (Intel Xeon).", "PBEsol+U search for the lowest filling of the orbitals (36 atoms, 4 k-points, spin-polarised, light settings): 3.4 min on 4 vCPUs (Intel Xeon).", "r²SCAN single point with independent-particle optics, 2 runs (36 atoms, 60 k-points, spin-polarised): 4.4 min (1 k-point for the optics, 131 empty bands) and 85 min (209 empty bands, k·p interpolation between the k-points) on 16 vCPUs (Intel Xeon).", "Together these used 37 vCPU-hours."]}}